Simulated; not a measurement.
{"formula": "Ca2TaPt3Ge4", "space_group": "P-4m2", "property": "orbital make-up of the electronic states", "method": {"name": "r²SCAN, with Löwdin's projections of the states", "program": "our DFT code", "known_error": "In our tests on 61 crystals, our DFT code and VASP agreed within 0.05 eV on a centre and 1 point on a share nine times in ten, but another choice of orbitals often changes a share by 10 to 60% of itself, and typically moves a centre by 0.1 eV, or by 0.3 for an early metal's d and 0.7 for a metal's p."}, "notes": ["Our DFT code projects the states on free atoms' orbitals, made orthogonal by Löwdin's method, and our own script averages over energy, so counts and shares are approximate.", "A shell's centre is the mean energy of the middle 80% of its filled states, over all its element's atoms, and its marks are the means around their 10% and 90% points. Its count includes its share of the bonds, so a formally empty shell has one too.", "Energies are from the Fermi level, and states are counted down to −12 eV, or −17 for Ta 5d, Ge 4s and Ge 4p. A shell may have gaps between its marks, so its centre is a mean and needn't be a level. Weight in a distant band can pull a mark far out, and the centre too.", "Densities of states are of both spins, and are converged to about 5%, except beside narrow peaks and in dips. Those at the Fermi level are averaged over about 0.1 eV, so beside a steep edge they take in its tail.", "The rest of the states lies in shells that aren't named, such as most elements' outer s, or in no orbital, as between the atoms. Most metals' empty p shells aren't projected on, so their neighbours' counts and shares take in part of that weight.", "The empty d shell of Ca is projected on for the shares, and not for the counts.", "The d shell of Ca is wide enough to take in part of the neighbours' states, so its weight at the Fermi level can be too high.", "These states are calculated without spin–orbit coupling, which would split Pt 5d and Ta 5d."], "structure": {"cell": {"a": 4.155, "c": 11.045}, "sites": [["Ca", "2g", 0, 0.5, 0.2552], ["Ta", "1a", 0, 0, 0], ["Pt", "1b", 0.5, 0.5, 0], ["Pt", "2g", 0, 0.5, 0.628], ["Ge", "1c", 0.5, 0.5, 0.5], ["Ge", "1d", 0, 0, 0.5], ["Ge", "2g", 0, 0.5, 0.8557]], "relaxed_in": "r²SCAN", "starting_structure": "a calculated one from the Alexandria database"}, "values": {"filled_shells": {"Ta 5d": {"electrons_per_atom": 4.1, "centre_eV": -2.36, "lower_mark_eV": -6.3, "upper_mark_eV": -0.5}, "Pt 5d": {"electrons_per_atom": 9.0, "centre_eV": -3.93, "lower_mark_eV": -5.7, "upper_mark_eV": -1.8}, "Ge 4s": {"electrons_per_atom": 1.5, "centre_eV": -9.04, "lower_mark_eV": -11.3, "upper_mark_eV": -2.7}, "Ge 4p": {"electrons_per_atom": 3.1, "centre_eV": -3.62, "lower_mark_eV": -6.8, "upper_mark_eV": -0.8}}, "states_at_the_fermi_level_per_eV_per_atom": 0.36, "mean_states_per_eV_per_atom_in_ranges_from_the_fermi_level": {"−1.5 to 0 eV": 0.49, "−0.3 to 0 eV": 0.34, "0 to 0.3 eV": 0.32, "0 to 1.5 eV": 0.41}, "shares_at_the_fermi_level_percent": {"Ge 4p": 31, "Pt 5d": 23, "Ta 5d": 21, "Ca 3d": 11, "Ge 4s": 5, "the rest": 9}, "states_at_the_fermi_level_per_eV_per_atom_of_its_element": {"Ca 3d": 0.21, "Ta 5d": 0.78, "Pt 5d": 0.28, "Ge 4s": 0.046, "Ge 4p": 0.28}}, "ground_state": {"method": "r²SCAN", "program": "our DFT code", "energy_above_hull_meV_per_atom": 59, "magnetic_order": "none"}, "notes_on_the_results": {"notes": ["Within 1.5 eV of the Fermi level the density of states, per eV and atom and averaged over about 0.1 eV, is highest (0.61) at the upper end of that range. Within 1.5 eV of the Fermi level it is lowest (0.25) at +1.10 eV."]}, "run_times": {"this_property": ["Our DFT code, r²SCAN single point with density of states, 2 runs (10 atoms, 324 k-points, 1,536-point k-mesh for the density of states): 30 to 32 s each on 16 vCPUs (AMD EPYC).", "Of these, the runs added for the analysis of the shells (methods run: r²SCAN) used 8.0 vCPU-minutes.", "Of these, the runs added for the analysis of the Fermi level (methods run: r²SCAN) used 8.5 vCPU-minutes.", "A calculation may also rest on runs that weren't added for it."]}}